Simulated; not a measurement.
{"formula": "NbPSe", "space_group": "Immm", "property": "optical response and colour of a metal", "method": {"name": "r²SCAN", "program": "dft", "known_error": "In our tests on 21 metals, its reflectance near 633 nm missed the measured one by 4 percentage points in the median, but by 19 to 28 in copper, TiN and AuAl₂, and in an earlier test by 38 in VN."}, "notes": ["The spectrum is that of independent particles, without local fields or spin–orbit coupling. The free electrons' damping isn't calculated, but taken as 0.1 eV. The transitions between bands are smeared by 0.1 eV, and their lifetimes, which would smooth peaks and dips, are left out.", "A reflectance is a flat surface's at normal incidence, and the colour is that of its mirror reflection in daylight. They and ε are means over polarisations. The film is free-standing and has that mean ε, and the sunlight is AM1.5G. The sphere is far smaller than the wavelength, and a value for a range is a mean over photon energy. The dip is the lowest clear local minimum from 390 to 750 nm, and its place is only rough.", "The lowest plasmon is taken as the first energy at which ε₁ rises through zero with an ε₂ under 2, or under 5 if that zero is sharp. The strongest peak of energy loss can lie far higher. Over 8 eV ε₁ often grazes zero, so the plasmon can be many eV wide, and another zero could have counted. Its energy hasn't been tested against measurement."], "structure": {"cell": {"a": 3.515, "b": 4.834, "c": 12.423}, "sites": [["Nb", "4i", 0, 0, 0.3841], ["P", "4g", 0, 0.237, 0], ["Se", "4j", 0.5, 0, 0.2131]], "relaxed_in": "r²SCAN", "starting_structure": "a measured one from the Crystallography Open Database"}, "values": {"unscreened_plasma_energy_of_free_electrons_eV": 2.98, "least_unscreened_plasma_energy_over_polarisations_eV": 2.23, "polarisation_of_plasmon_and_onset": "along b", "lowest_plasmon_eV": 20.82, "interband_onset_eV": null, "reflectance_percent": {"450 nm": 51, "550 nm": 47, "633 nm": 45, "650 nm": 44}, "permittivity_at_633_nm": {"ε1": 14, "ε2": 13}, "dip_in_reflectance": {"wavelength_nm": 700, "reflectance_percent": 43}, "interband_ε2": {"0.5 eV": 23, "0.75 eV": 18, "1 eV": 21, "1.25 eV": 18, "1.5 eV": 17, "2 eV": 14, "3 eV": 20, "5 eV": 15}, "colour_CIELAB": {"L*": 74, "a*": -1, "b*": -4, "C*": 4}, "sunlight_absorbed_by_an_opaque_piece_percent": 53, "daylight_through_a_10_nm_film_percent": 25, "width_of_hyperbolic_range_eV": 0.0, "absorption_of_a_small_sphere_in_water_um2_per_um3": {"400 to 700 nm": 9.6, "700 to 1350 nm": 4.8}, "mean_interband_ε2_from_800_to_2500_nm": 19}, "ground_state": {"method": "r²SCAN", "program": "dft", "energy_above_hull_meV_per_atom": 57, "magnetic_order": "none"}, "notes_on_the_results": {"notes": ["The free electrons' plasma energy is 2.98 eV (3.2 along a, 3.4 along b and 2.2 along c). The plasmon is given for light polarised along b, where the crystal conducts best. That polarisation's ε₁ first rises through zero at 0.71 eV, but with an ε₂ of 12 that is too damped to count as a plasmon. The lowest zero that is sharp, or has little loss, is the plasmon at 20.82 eV.", "Up to 8 eV, the mean ε₂ of the transitions between bands has local peaks of 23 at 2.8 eV and 18 at 4.4 eV. For light polarised along b, the ε₂ of the transitions between bands is already over 1 at 0.3 eV, the lowest energy that is looked at, so no onset is given. A clear window, in which it stays under 1 just above the plasmon, is looked for only where the plasmon lies under 5 eV.", "At 633 nm, depending on the polarisation, it reflects 42% along a, 45% along b and 47% along c, a contrast of 5 points.", "Between 0.5 and 5 eV, a small sphere of it in water absorbs with its most prominent peak at 3.24 eV, where its cross-section for each volume is 22 μm² per μm³ and ε is 1.3 + 9.9i for the polarisation that absorbs most. By 5 eV that cross-section has risen further, to 32. The sphere's plasmon needs ε₁ near −3.5 and a small ε₂.", "From 4.38 eV to 5.33 eV, ε₁ is negative for one polarisation and positive for another, and that is the widest of several such stretches. But to count as hyperbolic it has to be larger in size than ε₂ in both, and no such range is 0.05 eV wide. Within that stretch it comes nearest at 5.04 eV, where ε is 4.9 + 14i along a, −4.1 + 15i along b and −3.6 + 15i along c."]}, "run_times": {"this_property": ["r²SCAN single point with independent-particle optics (6 atoms, 576 k-points, 42 empty bands): 13 min on 4 vCPUs (AMD EPYC)."]}}